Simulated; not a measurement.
{"formula": "PbNb2O6", "space_group": "R3m", "property": "effective masses", "method": {"name": "r²SCAN without spin–orbit coupling or phonons, as the bare bands' conductivity masses, averaged over each edge's carriers at 300 K", "program": "The DFT code and BoltzTraP2 26.3.1"}, "notes": ["A carrier's mass is the harmonic mean over directions.", "The distance to the next band is the least at one k-point, among the states within 0.1 eV of the edge.", "Spin–orbit coupling on its heavy atoms can change the masses markedly.", "Values are capped at 50 mₑ. A heavier mass is only rough, and the interpolation's noise can make it far too light.", "Coordinates of k are in the reciprocal axes of the conventional cell.", "The remaining notes are on the crystal's structure and ground state.", "A real form can lie above another if it is made at high pressure or temperature. DFT can also misrank two forms, as r²SCAN puts rutile above anatase, and hcp Co above bcc.", "In a wide-gap oxide of Ti, V, Nb, Ta, Mo or W, the gap in r²SCAN is typically 0 to 15% below the measured edge of absorption, by our tests."], "caution": "Some of these results are doubtful; see the notes after them.", "structure": {"cell": {"a": 10.557, "c": 11.554}, "sites": [["Pb", "3a", 0, 0, 0], ["Pb", "3a", 0, 0, 0.3016], ["Pb", "3a", 0, 0, 0.6436], ["Nb", "18c", 0.0184, 0.3382, 0.1486], ["O", "9b", 0.0938, 0.9062, 0.1373], ["O", "9b", 0.1528, 0.8472, 0.8], ["O", "9b", 0.1814, 0.8186, 0.528], ["O", "9b", 0.2354, 0.7646, 0.187], ["O", "18c", 0.001, 0.2816, 0.3286]], "relaxed_in": "r²SCAN", "starting_structure": "a calculated one from the Materials Project"}, "values": {"electron_mass_mₑ": 8.1, "electron_masses_by_direction_mₑ": {"in the ab plane": 5.6, "along c": "over 50"}, "electron_density_of_states_mass_mₑ": 16, "effective_density_of_conduction_states_at_300_K_per_cm3": 1.6e+21, "conduction_bottom_at": "near k = (0.33, 0.33, 0)", "distance_to_the_next_conduction_band_eV": 0.27, "hole_mass_mₑ": 2.5, "hole_masses_by_direction_mₑ": {"in the ab plane": 13, "along c": 0.97}, "hole_density_of_states_mass_mₑ": 10, "effective_density_of_valence_states_at_300_K_per_cm3": 8.2e+20, "valence_top_at": "zone-boundary point k = (0.5, 0, 0.5)", "distance_to_the_next_valence_band_eV": 0.2}, "ground_state": {"method": "r²SCAN", "program": "dft", "energy_above_hull_meV_per_atom": 7, "magnetic_order": "none"}, "notes_on_the_results": {"notes": ["Electrons, whose edge lies at a point near k = (0.33, 0.33, 0): 5.62 mₑ in the ab plane and 80 along c, with a harmonic mean of 8.15. Their density-of-states mass, with all bands and valleys, is 16.2 mₑ. At the edge's own wavevector, the next band lies 0.31 eV higher. Among the states within 0.1 eV of the edge, that vertical distance falls to about 0.27 eV.", "HSE06 puts the valence top near k = (0.22, 0.19, 0.47), so the holes' masses may differ from these.", "The remaining notes are on the crystal's structure and ground state.", "The crystal lies 7 meV per atom above another structure of this formula, one built by analogy with a form of SnNb₂O₆, in space group C2/c."], "on_the_method": {"known_error": "We have no test on bands as narrow as its electrons', whose masses depend strongly on the functional, and whose real carriers often hop as small polarons, while in our tests the holes' masses of nine semiconductors were 13% off HSE06's."}}, "run_times": {"this_property": ["r²SCAN single point with band energies, 5 runs (27 atoms, 32 k-points): from 15 s (bands at 26 k-points) to 97 s (bands at 320 k-points) on 16 vCPUs (AMD EPYC), summing to 5.3 min.", "r²SCAN single point with band energies (27 atoms, 32 k-points, bands at 2 k-points): 10 s on 4 vCPUs (AMD EPYC).", "BoltzTraP2, band interpolation and Boltzmann transport (27 atoms, 7 bands, 420 irreducible k-points): 5 s on 4 vCPUs (AMD EPYC).", "Together these used 85 vCPU-minutes."]}}